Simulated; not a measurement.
{"title": "HCl breaking the Si–Ge back bond of (*Ge)₂SiCl₂, on Si(100)-(2×1), with one Cl on each dimer atom (after 1 Cl₂)", "sort": "cleavage of a back bond", "process": "chemical etching, by neutral molecules or atoms in a vacuum, with no ions, light or solvent", "equation": "(*Ge)₂SiCl₂ + HCl(g) → (*Ge)SiCl₃ + *GeH", "notation": "A star marks an atom that is bound to the rest of the solid, a dot a dangling bond, and (g) one molecule or atom in the gas.", "surface": "Si(100)-(2×1), with one Cl on each dimer atom. Ge took the place of three of the Si atoms that bind the reacting atom to the solid. The surface had already been through (*Ge)₂(*GeCl)SiCl + Cl₂(g) → (*Ge)₂SiCl₂ + *GeCl₂. Each earlier step gave the lowest such product that a search found, whatever its barrier.", "molecules": ["HCl, hydrogen chloride"], "series": [{"series": "A molecule breaks one of a surface atom's bonds (the proton's relay: none; the surface: Si(100)-(2×1), with one Cl on each dimer atom; the site: 1; the bond: to *Ge (a back bond); the atom's end groups: Cl₂; the atom's bonds to the solid: 2; the earlier steps: 1 × Cl₂; the atom's replaced neighbours: 3 Ge)", "what_changes": "the etchant", "here": "HCl"}, {"series": "A molecule breaks one of a surface atom's bonds (the etchant: HCl; the proton's relay: none; the surface: Si(100)-(2×1), with one Cl on each dimer atom; the site: 1; the atom's end groups: Cl₂; the atom's bonds to the solid: 2; the earlier steps: 1 × Cl₂; the kind of bond: one to the solid)", "what_changes": "the atom's replaced neighbours, and where an atom has unlike bonds the one that breaks", "here": "3 Ge, bond to *Ge (a back bond)"}, {"series": "A molecule breaks one of a surface atom's bonds (the etchant: HCl; the proton's relay: none; the surface: Si(100)-(2×1), with one Cl on each dimer atom; the site: 1; the atom's end groups at first: Cl; the atom's replaced neighbours: 3 Ge; the kind of bond: one to the solid; the earlier steps' gas: Cl₂)", "what_changes": "the number of earlier steps on that atom, and where an atom has unlike bonds the one that breaks", "here": "1, (*Ge)₂SiCl₂, bond to *Ge (a back bond)"}, {"series": "A molecule breaks one of a surface atom's bonds (the etchant: HX; the proton's relay: none; the surface: Si(100)-(2×1), with one X on each dimer atom; the site: 1; the bond: to *Ge (a back bond); the atom's end groups: X₂; the atom's bonds to the solid: 2; the earlier steps: 1 × X₂; the atom's replaced neighbours: 3 Ge)", "what_changes": "the halogen X", "here": "Cl"}], "method": {"slab": "The slab was cut from the bulk crystal, with 7 atomic layers and an H-capped back. The lowest 2 layers and their H are held. For this record DFT relaxed all but the 32 held atoms of the slab's 82 (Ge₃Si₅₃H₁₆Cl₁₀), in a periodic cell of 10.87 by 10.87 Å at 90° (1.18 nm²) that is 27.5 Å high.", "dft": "Plane-wave PAW DFT, with a cutoff of 510 eV (around which the plane waves fade out), a 2×2 mesh of k-points shifted from Γ by 0.5 and 0.5 of a step, Gaussian smearing of 0.01 eV and a dipole correction. Each gas is one molecule in a box, at the same cutoff. Structures were converged on r²SCAN+rVV10's own forces, to 0.03 eV/Å unless a doubt says otherwise, by our optimiser, in which a learned potential only chooses the next point. Each energy is then a single point with a search for lower electronic states, magnetic ones included. The values in HSE06-D3(BJ), rev-vdW-DF2 and RPBE are such single points on r²SCAN+rVV10's structures, and not those methods' own minima or saddles. RPBE has no dispersion term, so can put a state that dispersion binds, as it does a large adsorbed molecule, far too high.", "search": "Paths were searched with the potential PET-MAD (PET-MAD-S 1.6, learned from r²SCAN without spin), with D3(BJ) added. From 2 choices of reacting atoms it relaxed 97 poses with the bonds half made, tried to climb from 3 of them to saddles, and drove the bonds from 10 other starts, and found 5 paths, repeats included. 3 of the lowest paths were then tried in DFT. Each saddle has a negative curvature in DFT, and was followed down on both sides. A lower path, or another reaction altogether, may exist. Any barrier between the gas and the path's start wasn't searched for in DFT. Beside those counts, a second search from 23 new starts, with another learned potential, offered DFT two further paths. The lowest product was also sought by a second search, from new starts. ", "clusters": "A value “on a cluster” is the slab's in HSE06-D3(BJ), plus the named method's less HSE06-D3(BJ)'s on H15Cl5Ge3Si6, which is cut from each structure around the reacting atoms, with H on its 14 cut bonds. A gas is its own cluster. Those runs are the DFT code's, all-electron and scalar-relativistic, with the functionals in x2c-TZVPPall with added diffuse functions, and with no counterpoise correction. Whatever the cluster leaves out, such as most of a molecule's binding by dispersion, stays the hybrid's. As a test of the cut, the change from r²SCAN+rVV10 to HSE06-D3(BJ) in the barrier differs by 0.01 eV between cluster and slab, or 1% of that value.", "zero_point_terms": "They are harmonic, from the vibrations of 11 atoms at and around the reacting bonds, with all the others held.", "warnings": "The optimiser's points go through the program's interface for dynamics, which can warn of a trajectory's energy whenever the search jumps to an unrelated structure. A real change of electronic state at a given structure shows against its single point, and is then listed as a doubt."}, "known_errors": ["Where 17 saddles from the same search were set against experiments, mostly for small molecules on silicon and metals, r²SCAN+rVV10's energy from the gas was off by 0.38 eV on average (70% of their mean size), and too low in 16. Against seven measured activation energies of eliminations from silanes, halodisilanes and germanes in the gas, r²SCAN+rVV10 with zero-point terms was off by 0.18 eV on average (8%), and missed our mark on the changes between like reactions (0.28 eV off, or about 100% of their mean size). On those molecules ωB97M-V (7%) and CCSD(T) (5%) met our marks. The highest step of one atom's removal didn't predict the measured activation energies of eight whole etches of Si and SiO₂, and missed our mark. Three of those, all by halogens or their atoms, had a stage for which no path to a stable product was found, and the other five were off by 0.8 eV on average (about 80%).", "In a random 44 steps with a whole barrier, a harder search from another seed moved that by a mean 0.04 eV (3%), and lowered no highest saddle by over 0.05 eV, but in two it found only a barrier 0.3 or 0.5 eV (5 or 48%) higher. Of eight with a partial or stray path, it lowered one by 1.05 eV (75% of those barriers' mean). Of 11 with no barrier, it gave a saddle in one. ", "Energies are electronic ones, extrapolated to no smearing, with no zero-point, thermal or entropy terms and no spin–orbit coupling. They hold for this slab and coverage, and the slab's size wasn't varied for this case.", "A surface that earlier steps prepared may not be in its lowest form. "], "doubts": ["Some of these results are doubtful; see the notes after them."], "reacting_bonds": {"mechanism_searched": "The reacting Si atom gains Cl, and the Ge atom from which it parts gains H.", "site_and_mechanism": "directly", "bonds_to_form": ["Si49–Cl83", "Ge48–H84"], "bonds_to_break": ["Cl83–H84", "Si49–Ge48"]}, "outcome": "Two saddles were found on the path. On the way other bonds change, and later change back (in intermediate 1, Cl80–H84 formed). A proton is held on the way by the surface's own Cl, so the surface helps this path as a base or a relay would. ", "values": [{"quantity": "barrier", "definition": "The energy of saddle 2 less that of the adsorbed complex. It's the path's largest rise from a minimum to a later saddle. The path itself starts 0.03 eV above the latter, and no barrier between those two was calculated.", "eV": {"r²SCAN+rVV10": 1.41, "HSE06-D3(BJ)": 1.44, "rev-vdW-DF2": 1.28, "RPBE": 1.61, "ωB97M-V on a cluster": 1.47}, "agreement": "The slab's 3 methods with dispersion span 0.16 eV, or 11% of r²SCAN+rVV10's value.", "zero_point_term_to_add_eV": {"r²SCAN+rVV10": -0.01}}, {"quantity": "saddle's energy from the gas", "definition": "The energy of saddle 2 less that of the reactants apart. It's negative where the saddle lies below the gas's level.", "eV": {"r²SCAN+rVV10": 1.23, "HSE06-D3(BJ)": 1.26, "rev-vdW-DF2": 1.12, "RPBE": 1.7, "ωB97M-V on a cluster": 1.31}, "agreement": "The slab's 3 methods with dispersion agree on the sign, and span 0.14 eV, or 11% of r²SCAN+rVV10's value. RPBE, without dispersion, has the same sign as r²SCAN+rVV10.", "zero_point_term_to_add_eV": {"r²SCAN+rVV10": 0.01}}, {"quantity": "reverse barrier", "definition": "The energy of saddle 2 less that of the path's end. It's the largest such rise on the way back from the path's end.", "eV": {"r²SCAN+rVV10": 2.13, "HSE06-D3(BJ)": 2.09, "rev-vdW-DF2": 1.82, "RPBE": 1.77, "ωB97M-V on a cluster": 2.26}, "agreement": "The slab's 3 methods with dispersion span 0.31 eV, or 15% of r²SCAN+rVV10's value.", "zero_point_term_to_add_eV": {"r²SCAN+rVV10": -0.07}}, {"quantity": "largest rise", "definition": "Each method's own largest rise from one state to a later one, between the reactants and the products, among the states that it calculated. In r²SCAN+rVV10 it's from the adsorbed complex to saddle 2.", "eV": {"r²SCAN+rVV10": 1.41, "HSE06-D3(BJ)": 1.44, "rev-vdW-DF2": 1.28, "RPBE": 1.7, "ωB97M-V on a cluster": 1.47}, "agreement": "The slab's 3 methods with dispersion span 0.16 eV, or 11% of r²SCAN+rVV10's value.", "zero_point_term_to_add_eV": {"r²SCAN+rVV10": -0.01}}, {"quantity": "adsorption energy", "definition": "The energy of the adsorbed complex less that of the reactants apart. It's negative where the gas binds, before it reacts. Only places near the reacting sites were searched.", "eV": {"r²SCAN+rVV10": -0.17, "HSE06-D3(BJ)": -0.18, "rev-vdW-DF2": -0.15, "RPBE": 0.08, "ωB97M-V on a cluster": -0.16}, "agreement": "The slab's 3 methods with dispersion agree on the sign, and span 0.03 eV, or 18% of r²SCAN+rVV10's value. RPBE, without dispersion, has the opposite sign to r²SCAN+rVV10.", "zero_point_term_to_add_eV": {"r²SCAN+rVV10": 0.02}}, {"quantity": "reaction energy", "definition": "The energy of the path's end less that of the reactants apart. It's negative where the step releases energy. The product is the minimum in which this path ends, and may not be the lowest.", "eV": {"r²SCAN+rVV10": -0.9, "HSE06-D3(BJ)": -0.83, "rev-vdW-DF2": -0.69, "RPBE": -0.08, "ωB97M-V on a cluster": -0.95}, "agreement": "The slab's 3 methods with dispersion agree on the sign, and span 0.21 eV, or 23% of r²SCAN+rVV10's value. RPBE, without dispersion, has the same sign as r²SCAN+rVV10.", "zero_point_term_to_add_eV": {"r²SCAN+rVV10": 0.08}}], "rate_constants": {"about": "log₁₀ of rates in s⁻¹ over one saddle at one site, by harmonic transition-state theory. Each takes its method's energies, and r²SCAN+rVV10's quantum vibrations of the atoms that the zero-point terms cover, with those under 50 cm⁻¹ raised to that. The spread is that of the methods with dispersion. It isn't the whole error, since tunnelling, other paths, anharmonic motion and the other atoms' entropy are left out. None is given where a barrier is too low for the theory, or from a molecule that the method binds by under 3kT. They haven't been checked against measurements, and aren't rates of growth or etching.", "tables": [{"of": "From the gas over saddle 2. It's for a free site and an ideal gas at 1 Torr, and holds while adsorbed molecules mostly desorb again. None is given where they would mostly fill the site.", "rates": [{"celsius": 25, "log10_per_second": {"r²SCAN+rVV10": -18.2, "HSE06-D3(BJ)": -18.7, "rev-vdW-DF2": -16.4, "RPBE": -26.1, "ωB97M-V on a cluster": -19.5}, "spread_in_decades": 3.1}, {"celsius": 250, "log10_per_second": {"r²SCAN+rVV10": -9.2, "HSE06-D3(BJ)": -9.4, "rev-vdW-DF2": -8.1, "RPBE": -13.6, "ωB97M-V on a cluster": -9.9}, "spread_in_decades": 1.8}, {"celsius": 600, "log10_per_second": {"r²SCAN+rVV10": -4.2, "HSE06-D3(BJ)": -4.4, "rev-vdW-DF2": -3.6, "RPBE": -6.9, "ωB97M-V on a cluster": -4.7}, "spread_in_decades": 1.1}]}, {"of": "From the adsorbed complex over saddle 2. The molecule can desorb instead, so this doesn't rank gases by how readily they react.", "rates": [{"celsius": 25, "log10_per_second": {"r²SCAN+rVV10": -12.4, "HSE06-D3(BJ)": -12.9, "rev-vdW-DF2": -10.2, "RPBE": null, "ωB97M-V on a cluster": -13.5}, "spread_in_decades": 3.3}, {"celsius": 250, "log10_per_second": {"r²SCAN+rVV10": -2.4, "HSE06-D3(BJ)": -2.7, "rev-vdW-DF2": null, "RPBE": null, "ωB97M-V on a cluster": -3.0}}]}, {"of": "Backwards from the path's end over saddle 2.", "rates": [{"celsius": 25, "log10_per_second": {"r²SCAN+rVV10": -21.8, "HSE06-D3(BJ)": -21.0, "rev-vdW-DF2": -16.5, "RPBE": -15.7, "ωB97M-V on a cluster": -23.9}, "spread_in_decades": 7.4}, {"celsius": 250, "log10_per_second": {"r²SCAN+rVV10": -6.5, "HSE06-D3(BJ)": -6.0, "rev-vdW-DF2": -3.4, "RPBE": -3.0, "ωB97M-V on a cluster": -7.7}, "spread_in_decades": 4.3}, {"celsius": 600, "log10_per_second": {"r²SCAN+rVV10": 1.7, "HSE06-D3(BJ)": 2.0, "rev-vdW-DF2": 3.6, "RPBE": 3.8, "ωB97M-V on a cluster": 1.0}, "spread_in_decades": 2.6}]}]}, "notes": ["A separate search over sites and conformers found no product of this equation alone that lies more than 0.05 eV below this path's."], "states": {"about": "All of these are r²SCAN+rVV10's, unless a key names another method. An atom's number is its place in the cell, and a bonded neighbour is any atom within about 1.3 times the sum of the covalent radii, which at a saddle can be a mere contact. Energies count from the surface before the step, with any arriving gas far away. An imaginary wavenumber is from DFT's curvature along a direction that the optimiser's model gave, so its size is a lower limit. Stiff vibrations are the harmonic ones above 1300 cm⁻¹, of the atoms around the reacting bonds alone. Bader's charges are left out where their basins were doubtful, and on a slab with covalent bonds between like atoms, where their signs can mislead. Löwdin's are on another scale, and are too positive by the electrons that their orbitals miss, as their mean shows. A slab's gap and edges are those of the whole thin slab at its k-points, surface states and underside included, so they aren't the material's own. Those points omit Γ, so they can overstate even the slab's gap, and serve only to compare states. Where a molecule has no bound empty level, its LUMO is a state of its box. The dipole is the whole cell's, and is positive where its positive end is on top.", "in_order": [{"state": "the surface before the step", "is": "a minimum", "lengths_Å": {"Si49–Ge48": 2.46}, "bonded_neighbours_Å": {"Ge48": "Si36 2.39, Si56 2.41, Si49 2.46, Si33 2.47", "Si49": "Cl73 2.03, Cl81 2.12, Ge41 2.38, Ge48 2.46"}, "loewdin_charges_e": {"Ge48": -0.1, "Si49": 0.69, "mean of all atoms": 0.04}, "gap_eV": {"r²SCAN+rVV10": 1.53, "HSE06-D3(BJ)": 1.98}, "band_edges_from_the_vacuum_eV": {"r²SCAN+rVV10": {"highest_filled": -6.2, "lowest_empty": -4.66}, "HSE06-D3(BJ)": {"highest_filled": -6.52, "lowest_empty": -4.54}}, "dipole_e_Å": -0.68}, {"state": "the arriving gas", "is": "a molecule of HCl", "lengths_Å": {"Cl83–H84": 1.28}, "stiff_vibrations_per_cm": [2972], "bonded_neighbours_Å": {"Cl83": "H84 1.28", "H84": "Cl83 1.28"}, "loewdin_charges_e": {"Cl83": -0.19, "H84": 0.28, "mean of all atoms": 0.05}, "homo_lumo_gap_eV": {"r²SCAN+rVV10": 7.77, "HSE06-D3(BJ)": 8.29}}, {"state": "the adsorbed complex", "is": "a minimum off the path, the lowest that was found with the gas whole, which may lie at another site", "energy_eV": -0.17, "lengths_Å": {"Cl83–H84": 1.28, "H84–Cl74": 2.81, "H84–Cl81": 2.84}, "stiff_vibrations_per_cm": [2918], "bonded_neighbours_Å": {"Cl74": "Si50 2.06", "Cl81": "Si49 2.13", "Cl83": "H84 1.28", "H84": "Cl83 1.28"}, "loewdin_charges_e": {"Cl74": -0.19, "Cl81": -0.2, "Cl83": -0.19, "H84": 0.26, "mean of all atoms": 0.04}, "gap_eV": {"r²SCAN+rVV10": 1.53, "HSE06-D3(BJ)": 1.98}, "dipole_e_Å": -0.86}, {"state": "the path's start", "is": "a minimum", "energy_eV": -0.14, "lengths_Å": {"Si49–Cl83": 4.75, "Ge48–H84": 4.78, "Cl83–H84": 1.28, "Si49–Ge48": 2.45}}, {"state": "saddle 1", "is": "a saddle", "energy_eV": 1.06, "lengths_Å": {"Si49–Cl83": 2.31, "Ge48–H84": 3.24, "Cl83–H84": 1.5, "Si49–Ge48": 3.3}, "angles_deg": {"H84–Cl83–Si49": 117, "Ge48–Si49–Cl83": 79, "Cl83–H84–Ge48": 94, "Si49–Ge48–H84": 60}, "imaginary_wavenumber_per_cm": 124, "bonded_neighbours_Å": {"Ge48": "Si56 2.40, Si33 2.40, Si36 2.45", "Si49": "Cl81 2.07, Cl73 2.09, Cl83 2.31, Cl82 2.65, Ge41 2.45", "Cl83": "H84 1.50, Si49 2.31", "H84": "Cl83 1.50, Cl80 1.62"}, "loewdin_charges_e": {"Ge48": -0.29, "Si49": 0.8, "Cl83": -0.05, "H84": 0.22, "mean of all atoms": 0.04}, "gap_eV": {"r²SCAN+rVV10": 1.03, "HSE06-D3(BJ)": 1.4}, "dipole_e_Å": -0.42, "other_bonds_since_the_reactants": "Cl80–H84 formed"}, {"state": "intermediate 1", "is": "a minimum", "energy_eV": 0.91, "lengths_Å": {"Si49–Cl83": 2.11, "Ge48–H84": 3.31, "Cl83–H84": 1.97, "Si49–Ge48": 3.69}, "other_bonds_since_the_reactants": "Cl80–H84 formed"}, {"state": "saddle 2", "is": "a saddle", "energy_eV": 1.23, "lengths_Å": {"Si49–Cl83": 2.35, "Ge48–H84": 2.63, "Cl83–H84": 1.33, "Si49–Ge48": 3.73}, "angles_deg": {"H84–Cl83–Si49": 101, "Ge48–Si49–Cl83": 70, "Cl83–H84–Ge48": 134, "Si49–Ge48–H84": 51}, "imaginary_wavenumber_per_cm": 485, "stiff_vibrations_per_cm": [2263], "bonded_neighbours_Å": {"Ge48": "Si33 2.39, Si56 2.40, Si36 2.42", "Si49": "Cl81 2.05, Cl73 2.05, Cl83 2.35, Ge41 2.46", "Cl83": "H84 1.33, Si49 2.35", "H84": "Cl83 1.33"}, "loewdin_charges_e": {"Ge48": -0.35, "Si49": 0.8, "Cl83": 0.1, "H84": 0.25, "mean of all atoms": 0.04}, "gap_eV": {"r²SCAN+rVV10": 1.09, "HSE06-D3(BJ)": 1.45}, "dipole_e_Å": -0.36}, {"state": "the path's end", "is": "a minimum", "energy_eV": -0.9, "lengths_Å": {"Si49–Cl83": 2.04, "Ge48–H84": 1.52, "Cl83–H84": 2.76, "Si49–Ge48": 4.1}, "stiff_vibrations_per_cm": [2110], "bonded_neighbours_Å": {"Ge48": "H84 1.52, Si33 2.36, Si56 2.37, Si36 2.38", "Si49": "Cl83 2.04, Cl81 2.04, Cl73 2.05, Ge41 2.45", "Cl83": "Si49 2.04", "H84": "Ge48 1.52"}, "loewdin_charges_e": {"Ge48": 0.01, "Si49": 0.89, "Cl83": -0.18, "H84": -0.04, "mean of all atoms": 0.04}, "gap_eV": {"r²SCAN+rVV10": 1.62, "HSE06-D3(BJ)": 2.06}, "dipole_e_Å": -0.68}]}, "structures": {"about": "Positions in Å of the reacting groups and the atoms that hold them, with the vacuum along +z. The minima and saddles are r²SCAN+rVV10's. The slab is periodic in its plane, so two bonded atoms may be printed a cell apart.", "the path's start": "Si33 0.05 5.41 12.53; Si36 2.80 2.67 12.29; Ge41 4.10 6.95 13.73; Ge48 1.58 4.00 13.85; Si49 2.97 5.48 15.22; Si56 0.57 2.14 15.00; Cl73 1.49 6.01 16.50; Cl80 0.00 2.54 16.95; Cl81 4.62 5.43 16.54; Cl82 3.48 2.70 16.48; Cl83 2.11 4.17 19.70; H84 1.64 3.66 18.62", "saddle 1": "Si33 -0.01 5.38 12.40; Si36 2.69 2.81 12.32; Ge41 4.23 6.79 13.94; Ge48 1.57 4.34 13.87; Si49 3.31 6.06 16.08; Si56 0.59 2.32 14.73; Cl73 2.73 8.03 16.46; Cl80 0.06 2.68 16.84; Cl81 4.78 5.86 17.53; Cl82 3.64 3.43 16.13; Cl83 1.53 5.36 17.38; H84 0.93 4.03 17.03", "saddle 2": "Si33 0.00 5.37 12.40; Si36 2.68 2.80 12.30; Ge41 4.20 6.80 13.98; Ge48 1.58 4.30 13.85; Si49 3.53 6.34 16.29; Si56 0.53 2.35 14.76; Cl73 2.91 8.26 16.69; Cl80 -0.08 2.74 16.75; Cl81 4.83 5.96 17.82; Cl82 3.79 3.56 16.18; Cl83 1.63 5.46 17.35; H84 1.24 4.55 16.45", "the path's end": "Si33 -0.06 5.46 12.34; Si36 2.73 2.70 12.19; Ge41 4.18 6.83 14.06; Ge48 1.37 4.06 13.58; Si49 3.27 6.46 16.31; Si56 0.49 2.30 14.91; Cl73 2.93 8.45 16.63; Cl80 -0.10 2.75 16.82; Cl81 4.60 5.96 17.78; Cl82 3.71 3.57 16.02; Cl83 1.49 5.58 16.73; H84 2.37 5.05 14.17"}, "notes_on_the_results": {"doubts": ["The layer is crowded, with a Cl of the reacting atom 2.96 Å from another atom's, and the energies include that strain or its relief."]}, "run_times": ["r²SCAN+rVV10 relaxation, with the learned potential PET-MAD choosing the steps, 11 runs (80 to 84 atoms): 31 to 146 s each on 16 vCPUs (AMD EPYC, Intel Xeon).", "r²SCAN+rVV10 single point, with a search for lower electronic states, 19 runs (80 to 84 atoms): 58 to 207 s each on 16 vCPUs (AMD EPYC, Intel Xeon).", "search for the lowest product with the learned potential PET-MAD and D3(BJ), 2 runs (82 to 84 atoms): 96 to 282 s each on 16 vCPUs (AMD EPYC).", "r²SCAN+rVV10 relaxation of a molecule in the DFT code, with the learned potential PET-MAD choosing the steps, 2 runs (2 atoms): 10 to 11 s each on 8 vCPUs (AMD EPYC).", "r²SCAN+rVV10 single point of a molecule in the DFT code, with a search for lower electronic states, 2 runs (2 atoms): 13 to 14 s each on 8 vCPUs (AMD EPYC).", "relaxations with the learned potential PET-MAD and D3(BJ) (82 atoms): 190 s on 8 vCPUs (AMD EPYC).", "search for the step's paths with the learned potential PET-MAD and D3(BJ) (84 atoms): 1,851 s on 16 vCPUs (AMD EPYC).", "starts for a second search with the learned potential PET-MAD and D3(BJ) (84 atoms): 188 s on 8 vCPUs (AMD EPYC).", "searches for saddles and their ends with a learned potential, and not DFT (84 atoms): 124 s on one shared H100.", "single points on a second search's paths with the learned potential PET-MAD and D3(BJ) (84 atoms): 63 s on 4 vCPUs (AMD EPYC).", "r²SCAN+rVV10 search for saddles and their ends in the DFT code, with the learned potential PET-MAD choosing the steps (84 atoms): 2,111 s on 16 vCPUs (AMD EPYC).", "first guesses at the step's saddles with the learned potential PET-MAD and D3(BJ) (84 atoms): 170 s on 16 vCPUs (Intel Xeon).", "relaxations with a learned potential, and not DFT (84 atoms): 40 s on one shared H100.", "checks of the proposed structures with the learned potential PET-MAD and D3(BJ) (84 atoms): 24 s on 8 vCPUs (AMD EPYC).", "rev-vdW-DF2 single point, with a search for lower electronic states, 2 runs (82 to 84 atoms): 57 to 61 s each on 16 vCPUs (AMD EPYC, Intel Xeon).", "RPBE single point, with a search for lower electronic states, 2 runs (82 to 84 atoms): 30 to 102 s each on 16 vCPUs (AMD EPYC, Intel Xeon).", "HSE06-D3(BJ) single point, with a search for lower electronic states, 2 runs (82 to 84 atoms): 14 to 15 s each on one H200.", "ωB97M-V single point, with a search for lower electronic states, 2 runs (82 to 84 atoms): 33 to 44 s each on one H200.", "rev-vdW-DF2 single point of a molecule in the DFT code, with a search for lower electronic states (2 atoms): 8 s on 8 vCPUs (AMD EPYC).", "RPBE single point of a molecule in the DFT code, with a search for lower electronic states (2 atoms): 5 s on 8 vCPUs (AMD EPYC).", "HSE06-D3(BJ) single point of a molecule in the DFT code, with a search for lower electronic states (2 atoms): 11 s on 8 vCPUs (AMD EPYC).", "ωB97M-V single point of a molecule in the DFT code, with a search for lower electronic states (2 atoms): 29 s on 8 vCPUs (AMD EPYC).", "rev-vdW-DF2 single points on 3 structures in the DFT code, with a search for lower electronic states (84 atoms): 267 s on 16 vCPUs (Intel Xeon).", "RPBE single points on 3 structures in the DFT code, with a search for lower electronic states (84 atoms): 135 s on 16 vCPUs (Intel Xeon).", "HSE06-D3(BJ) single points on 3 structures in the DFT code, with a search for lower electronic states (84 atoms): 40 s on one H200.", "ωB97M-V single points on 3 structures in the DFT code, with a search for lower electronic states (84 atoms): 99 s on one H200.", "r²SCAN+rVV10 force constants by finite differences in the DFT code, 9 runs (82 to 84 atoms): 303 to 1,065 s each on 16 vCPUs (AMD EPYC, Intel Xeon).", "r²SCAN+rVV10 force constants by finite differences in the DFT code (2 atoms): 21 s on 8 vCPUs (AMD EPYC).", "r²SCAN+rVV10 search for a saddle and its ends in the DFT code, with the learned potential PET-MAD choosing the steps, 2 runs (84 atoms): 372 to 386 s each on 16 vCPUs (AMD EPYC).", "rev-vdW-DF2 single points on 4 structures in the DFT code, with a search for lower electronic states (84 atoms): 172 s on 16 vCPUs (AMD EPYC).", "RPBE single points on 4 structures in the DFT code, with a search for lower electronic states (84 atoms): 342 s on 16 vCPUs (Intel Xeon).", "HSE06-D3(BJ) single points on 4 structures in the DFT code, with a search for lower electronic states (84 atoms): 61 s on one H100.", "single points of a molecule or a capped cluster in HSE06-D3(BJ), ωB97M-V, r²SCAN+rVV10, in a triple-zeta basis, in the DFT code, 2 runs (2 to 27 atoms): 4 to 42 s each on 8 vCPUs (AMD EPYC).", "single points of a molecule or a capped cluster in HSE06-D3(BJ), ωB97M-V, r²SCAN+rVV10, in a triple-zeta basis, in the DFT code, 4 runs (29 atoms): 26 to 55 s each on 16 vCPUs (AMD EPYC, Intel Xeon)."]}